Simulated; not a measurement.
{"series": "The (301)[010] symmetric tilt boundary in rutile crystals", "what_changes": "the crystal", "about": "These values are gathered from the members' own records, and the series may have further members that aren't given here. A pair of members is compared in the methods that have both. The methods disagree on it if two put it in opposite orders, each by more than any stated margin, and it's otherwise too close to tell if one is within that margin. Signs are counted likewise. A percentage is null where the mean size is within the margin. Agreement between methods doesn't show that they're right.", "quantities": [{"quantity": "the boundary's energy, in J/m²", "methods_and_checks": ["DFT at 0 K in the DFT code, on the lowest form that a search with potentials found, but for any that was set aside. r²SCAN relaxed it, and HSE06 and PBEsol are single points, scaled to their own bulk volumes. The boundary has the crystal's own composition. The parted faces keep the boundary's repeat, with no larger reconstruction, and may keep part of the boundary. A larger repeat or a further search may find a weaker cut. Too few measurements could be compared to pass or fail our energies of oxides' boundaries. The mean error of r²SCAN was 0.83 J/m² for 2 loosely measured polycrystals, MgO and Al₂O₃ (45% of their size). Two or three ordered boundaries stood for each."], "members": [{"member": "SnO2", "r²SCAN": 0.371, "HSE06": 0.358, "PBEsol": 0.314}, {"member": "TiO2", "note": "In our r²SCAN runs a stack of (101) twins, which is the α-PbO₂ structure, lies below rutile, so a boundary can gain by growing it.", "r²SCAN": 0.169, "HSE06": 0.162, "PBEsol": 0.143}], "agreement": {"margin": 0.02, "all methods": {"on_each_member's_sign": {"agree": 2, "disagree": 0}, "on_each_pair's_order": {"agree": 1, "disagree": 0}}, "HSE06 against r²SCAN": {"on_each_member's_sign": {"agree": 2, "disagree": 0}, "on_each_pair's_order": {"agree": 1, "disagree": 0}, "mean_difference": -0.01, "mean_absolute_difference_as_percent_of_the_mean_size": 3.7, "mean_absolute_difference_in_changes_between_members_as_percent_of_their_mean_size": 3.0}, "PBEsol against r²SCAN": {"on_each_member's_sign": {"agree": 2, "disagree": 0}, "on_each_pair's_order": {"agree": 1, "disagree": 0}, "mean_difference": -0.0415, "mean_absolute_difference_as_percent_of_the_mean_size": 15.4, "mean_absolute_difference_in_changes_between_members_as_percent_of_their_mean_size": 15.3}}}, {"quantity": "the work of separation, in J/m²", "methods_and_checks": ["DFT at 0 K in the DFT code, on the lowest form that a search with potentials found, but for any that was set aside. r²SCAN relaxed it, and HSE06 and PBEsol are single points, scaled to their own bulk volumes. The boundary has the crystal's own composition. The parted faces keep the boundary's repeat, with no larger reconstruction, and may keep part of the boundary. A larger repeat or a further search may find a weaker cut. Too few measurements could be compared to pass or fail our energies of oxides' boundaries. The mean error of r²SCAN was 0.83 J/m² for 2 loosely measured polycrystals, MgO and Al₂O₃ (45% of their size). Two or three ordered boundaries stood for each."], "members": [{"member": "SnO2", "r²SCAN": 3.07, "HSE06": 2.78, "PBEsol": 2.74}, {"member": "TiO2", "note": "In our r²SCAN runs a stack of (101) twins, which is the α-PbO₂ structure, lies below rutile, so a boundary can gain by growing it.", "r²SCAN": 2.08, "HSE06": 1.78, "PBEsol": 1.84}], "agreement": {"margin": 0.04, "all methods": {"on_each_member's_sign": {"agree": 2, "disagree": 0}, "on_each_pair's_order": {"agree": 1, "disagree": 0}}, "HSE06 against r²SCAN": {"on_each_member's_sign": {"agree": 2, "disagree": 0}, "on_each_pair's_order": {"agree": 1, "disagree": 0}, "mean_difference": -0.295, "mean_absolute_difference_as_percent_of_the_mean_size": 11.5, "mean_absolute_difference_in_changes_between_members_as_percent_of_their_mean_size": 1.0}, "PBEsol against r²SCAN": {"on_each_member's_sign": {"agree": 2, "disagree": 0}, "on_each_pair's_order": {"agree": 1, "disagree": 0}, "mean_difference": -0.285, "mean_absolute_difference_as_percent_of_the_mean_size": 11.1, "mean_absolute_difference_in_changes_between_members_as_percent_of_their_mean_size": 9.1}}}, {"quantity": "the excess volume, in Å³/Å²", "methods_and_checks": ["DFT at 0 K in the DFT code, on the lowest form that a search with potentials found, but for any that was set aside. r²SCAN relaxed it, and HSE06 and PBEsol are single points, scaled to their own bulk volumes. The boundary has the crystal's own composition. The parted faces keep the boundary's repeat, with no larger reconstruction, and may keep part of the boundary. A larger repeat or a further search may find a weaker cut. Too few measurements could be compared to pass or fail our energies of oxides' boundaries. The mean error of r²SCAN was 0.83 J/m² for 2 loosely measured polycrystals, MgO and Al₂O₃ (45% of their size). Two or three ordered boundaries stood for each."], "members": [{"member": "SnO2", "r²SCAN": 0.17}, {"member": "TiO2", "note": "In our r²SCAN runs a stack of (101) twins, which is the α-PbO₂ structure, lies below rutile, so a boundary can gain by growing it.", "r²SCAN": 0.14}]}]}